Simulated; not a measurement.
{"formula": "Ba5TeS4", "space_group": "C2/m", "property": "Seebeck coefficient against doping and temperature", "of": {"carriers": "holes"}, "method": {"name": "Boltzmann equation at a constant relaxation time, on HSE06's bands with spin–orbit coupling, as our own script fitted them to its levels and r²SCAN's", "program": "The DFT code and BoltzTraP2 26.3.1", "known_error": "In our only tests with gaps over 1 eV in r²SCAN, on three oxides and TiCoSb, whose gaps reach 2.2 eV, it fell short of all 14 measured coefficients, typically by a third."}, "notes": ["BoltzTraP2 interpolated the bands from 419 k-points that symmetry leaves distinct, and misses further points near the edges by about 1 meV.", "Each mass is that of one parabolic band with as many holes and the same conductivity or Seebeck coefficient.", "While one sign of carrier conducts, the coefficient depends on how the relaxation time changes with energy, and not on its length. The second set of values has scattering in proportion to the density of states, which in doped crystals missed measurements by more, nearly always falling short, and sometimes had the wrong sign.", "The highest power factor is sought among the dopings of 10¹⁷ to 10²¹ per cm³ that give the coefficient the carriers' own sign, and leave the Fermi level within 0.5 eV of the gap.", "Doping only moves the Fermi level in the static crystal's bands, which is crude at 10²¹ per cm³. Phonon drag and polarons are left out, and whether the crystal can be so doped or so heated isn't calculated.", "The remaining notes are on the crystal's structure and ground state.", "The gap in r²SCAN+rVV10 is typically 20 to 30% too narrow, by our tests.", "With spin–orbit coupling a gap in r²SCAN+rVV10 is usually too narrow, so it needn't be nearer the real one than the gap without."], "caution": "Some of these results are doubtful; see the notes after them.", "values": {"net_doping_per_cm3": [1e+18, 1e+19, 1e+20, 1e+21], "seebeck_coefficient_microvolt_per_K": {"300 K": [524, 330, 158, 27], "600 K": [621, 424, 232, 58], "900 K": [666, 468, 271, 88]}, "seebeck_coefficient_with_scattering_by_density_of_states_microvolt_per_K": {"300 K": [436, 244, 89, 38], "600 K": [557, 361, 179, 45], "900 K": [619, 421, 230, 57]}, "seebeck_coefficient_by_axis_microvolt_per_K": {"best conducting": {"300 K": [535, 340, 168, 28], "600 K": [630, 432, 238, 52], "900 K": [667, 468, 271, 74]}, "second": {"300 K": [496, 301, 124, -23], "600 K": [574, 376, 182, 101], "900 K": [633, 435, 243, 202]}, "third": {"300 K": [460, 264, 82, 83], "600 K": [579, 382, 204, 162], "900 K": [721, 524, 343, 145]}}, "conductivity_over_relaxation_time_1e18_per_ohm_m_s": {"300 K": [0.029, 0.29, 2.5, 16], "600 K": [0.022, 0.22, 2.1, 14], "900 K": [0.018, 0.18, 1.7, 13]}, "conductivity_over_relaxation_time_by_axis_1e18_per_ohm_m_s": {"best conducting": {"300 K": [0.068, 0.67, 6.2, 45], "600 K": [0.056, 0.56, 5.4, 40], "900 K": [0.047, 0.47, 4.6, 34]}, "second": {"300 K": [0.013, 0.13, 1.0, 1.8], "600 K": [0.0075, 0.074, 0.64, 2.3], "900 K": [0.005, 0.05, 0.45, 3.1]}, "third": {"300 K": [0.006, 0.056, 0.34, 0.78], "600 K": [0.0027, 0.026, 0.21, 1.5], "900 K": [0.0023, 0.023, 0.21, 2.0]}}, "fermi_level_below_the_valence_band_top_eV": {"300 K": [-0.09, -0.03, 0.05, 0.21], "600 K": [-0.25, -0.13, 0.0, 0.21], "900 K": [-0.43, -0.25, -0.06, 0.19]}, "conductivity_mass_in_electron_masses": {"300 K": [0.97, 0.99, 1.1, 1.8], "600 K": [1.3, 1.3, 1.4, 1.9], "900 K": [1.6, 1.6, 1.6, 2.2]}, "seebeck_mass_in_electron_masses": {"300 K": [1.3, 1.3, 1.4, 0.9], "600 K": [1.3, 1.3, 1.4, 0.99], "900 K": [1.3, 1.3, 1.3, 1.0]}, "highest_power_factor_over_relaxation_time_1e10_W_per_m_K2_s": {"300 K": 6.4, "600 K": 12, "900 K": 16}, "doping_at_that_power_factor_per_cm3": {"300 K": 1e+20, "600 K": 2e+20, "900 K": 3e+20}, "seebeck_coefficient_at_that_power_factor_microvolt_per_K": {"300 K": 141, "600 K": 171, "900 K": 180}, "gap_of_these_bands_eV": 2.37}, "structure": {"cell": {"a": 15.266, "b": 4.602, "c": 11.308, "beta": 119.46}, "sites": [["Ba", "2a", 0, 0, 0], ["Ba", "4i", 0.2048, 0, 0.8124], ["Ba", "4i", 0.3913, 0, 0.6101], ["Te", "2c", 0, 0, 0.5], ["S", "4i", 0.2019, 0, 0.2937], ["S", "4i", 0.4029, 0, 0.0996]], "relaxed_in": "r²SCAN+rVV10", "starting_structure": "a calculated one from the Alexandria database"}, "ground_state": {"method": "r²SCAN+rVV10", "program": "dft", "energy_above_hull_meV_per_atom": 28, "magnetic_order": "none"}, "notes_on_the_results": {"notes": ["The bands are r²SCAN's, corrected by a fit to HSE06's own levels at 39 k-points. Near the edges the fit misses a point that is left out of it by about 1 meV, on average.", "The bands have a gap of 2.37 eV, against a gap of 1.94 eV in r²SCAN with spin–orbit coupling.", "Within 0.3 eV of their top, the valence bands have maxima at Γ (one valley) and at Γ (one valley, 0.28 eV lower).", "The values without an axis are for grains of all orientations side by side. In so low a symmetry the axes are the conductivity's principal ones, which are found anew at each doping and temperature. It can conduct under 5% as well along the second and along the third as it does at best, so the coefficient there is of little use."]}, "run_times": {"this_property": ["r²SCAN single point, 2 runs (10 atoms): 11 s (30 k-points) and 18 s (108 k-points) on 4 vCPUs (AMD EPYC).", "r²SCAN single point with band energies (10 atoms, 30 k-points, bands at 64 k-points): 26 s on 16 vCPUs (Intel Xeon).", "r²SCAN single point with band energies (10 atoms, 30 k-points, bands at 32 k-points): 18 s on 4 vCPUs (AMD EPYC).", "r²SCAN+SOC single point with band energies, 8 runs (10 atoms, 30 k-points): from 9 s (bands at 12 k-points) to 2.2 min (bands at 88 k-points) on 16 vCPUs, summing to 5.6 min.", "Gaussian-process model of a hybrid's correction to the bands, 3 runs: 1 to 2 s each on 4 vCPUs (AMD EPYC), summing to 5 s.", "HSE06+SOC single point with band energies, 2 runs (10 atoms, 16 k-points, light settings): 84 s (bands at 14 k-points) and 98 s (bands at 18 k-points) on 16 vCPUs (AMD EPYC).", "BoltzTraP2, band interpolation and Boltzmann transport (10 atoms, 9 bands, 419 irreducible k-points): 4 s on 4 vCPUs (AMD EPYC).", "BoltzTraP2, band interpolation and search for valleys (10 atoms, 9 bands, 419 irreducible k-points): 3 s on 4 vCPUs (AMD EPYC).", "Together these used 2.5 vCPU-hours."]}}